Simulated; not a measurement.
{"material": "amorphous SiO₂/largely crystalline HfO₂ with an oxide layer of Al", "family": "dipole layers between amorphous silica and largely crystalline hafnia", "design": {"dopant": "Al", "codopant": null, "share": 50}, "added_cations_1e14_per_cm2": {"Al": 7.26}, "method": "Learned potentials made this structure. NEP89 quenched the two films, and PET-MAD relaxed them, and then, with every mass set to 25 u, melted the middle of the stack at 5000 K, held it at 3200 K for 4.5 ps, cooled it to 1400 K in 9 ps and then to 100 K, and relaxed it. r²SCAN at 500 eV (PAW, Γ point, dipole correction) then relaxed it for up to 12 steps, towards 0.12 eV/Å. Atoms tagged 0 stayed where the potentials put them, and those tagged 2 moved as one body. The undoped stacks' and crystalline oxides' values were calculated beforehand in the DFT code, with the same PAW files. A threshold shift is the vacuum step of a blank, which is the same stack with a layer of HfO₂, less this stack's.", "check_against_measurements": "This method missed its check: for six elements, differences between mean shifts were 0.32 V off, where 0.25 was allowed and predicting no change gives 0.44. That supports a large change's direction, and not its size. The other quantities are unchecked. Measured with Al alone, in other stacks: +40 mV for each 10¹⁴/cm² (Suarez-Segovia et al., IEEE Electron Device Letters), and +0.12 V for 0.56 nm of its oxide (Zheng et al., IEEE Transactions on Electron Devices, 2022).", "limits": "There is no silicon channel, gate metal or fixed charge, and the layer was put at the interface by hand. The potentials have no explicit long-range electrostatics. PET-MAD's energies favour large dipoles more than r²SCAN's do, so it probably exaggerates differences between layers. The slab's free faces can set its gap. The melt's height is fixed by an assumed volume for each oxide, which the added thickness mostly repeats.", "note": "This is one small glass. Its step scatters from glass to glass by 0.6 to 1.2 V, depending on the layer, so only the mean of many is a prediction. A state's shares are as the DFT code divides it among the atoms, and another division would give other shares.", "zero_of_the_shifts": "The blank only adds HfO₂ to HfO₂, which should shift nothing, yet its vacuum step lies 0.26 ± 0.05 V from that of the stack with no layer, for an unknown cause. So the zero of these shifts is unsure by about that much, and those from the blank were mostly more negative than the measured ones.", "threshold_shift_of_all_cells_V": {"mean": 0.183, "standard_error": 0.08, "cells": 128, "mean_from_the_stack_with_no_layer": 0.448}, "r2SCAN": {"vacuum_step_hafnia_less_silica_eV": -1.888, "slab_gap_eV": 3.721, "highest_filled_state_shares": {"O": 0.95, "Si": 0.02, "Hf": 0.01, "Al": 0.02}, "lowest_empty_state_shares": {"O": 0.39, "Si": 0.0, "Hf": 0.61, "Al": 0.0}, "threshold_shift_V": 0.212, "largest_force_left_eV_per_angstrom": 0.035, "dopants": {"Al": {"effective_coordination_number": 4.28, "oxygen_bond_angstrom": 1.81, "share_of_its_oxygens_on_Si": 0.27, "share_of_its_oxygens_on_Hf": 0.77}}, "Si_O_Si_bridges": 43, "oxygens_on_one_Si": 10, "O_O_bonds": 0}, "structure_from_the_learned_potentials": {"cell_angstrom": [10.5, 10.5, 28.0], "elements": "O O O O Si O O Si Si Si O O Si O O O O Si Si O O O O O Si Si O Si O O O O O Si Si Si O Si Si Si Si O O O O O O Si O O O O O O O O O O Si Si Si O O Si O O Si O O O Si O O O Hf O O Hf O O O Hf O O Hf O Hf Hf O O O O Hf Hf Hf O O O Hf Hf O O O O O O O Hf Hf Hf Hf O O Hf Hf O O O O Hf O O Hf Hf O Hf O Hf O O O Hf O O O O O O Hf O O O O O Al Al O O O Al O Al Al O Al O Al O O O O O O Al", "tags": "01001011111001110110111010011010100000000111001001101010000100000110111021211212122221222112111221122222221111111222111112112112121212122222121111111111111111111111", "positions_angstrom": [[6.782, 2.084, 7.326], [8.756, 9.106, 10.679], [2.41, 1.189, 8.123], [6.141, 0.869, 5.086], [9.92, 5.267, 12.251], [6.708, 7.78, 6.354], [5.266, 2.377, 11.663], [1.435, 10.285, 11.95], [9.668, 5.404, 9.478], [6.666, 5.794, 10.102], [1.826, 8.741, 11.748], [4.824, 8.987, 5.207], [7.979, 6.825, 6.772], [5.527, 10.38, 12.087], [5.228, 6.025, 9.351], [10.351, 4.684, 10.766], [10.348, 5.186, 8.008], [2.571, 0.311, 9.464], [8.556, 7.831, 9.733], [9.706, 1.882, 7.728], [1.467, 0.652, 10.575], [8.032, 0.031, 12.882], [9.888, 6.948, 9.979], [5.014, 4.557, 7.523], [5.283, 0.932, 10.952], [10.426, 5.354, 6.392], [1.465, 5.712, 5.94], [3.293, 0.578, 14.308], [2.308, 9.284, 9.013], [2.702, 5.34, 8.218], [9.315, 4.029, 13.046], [10.083, 3.88, 5.836], [4.928, 7.341, 15.656], [9.359, 0.531, 8.563], [7.016, 2.098, 5.713], [4.957, 0.007, 5.814], [5.346, 5.989, 5.264], [6.513, 0.741, 8.183], [1.21, 9.049, 7.846], [5.143, 7.518, 5.874], [9.977, 2.309, 6.182], [8.033, 5.066, 9.516], [2.427, 0.568, 12.968], [0.576, 1.641, 17.224], [9.336, 6.486, 5.897], [7.905, 10.429, 8.201], [3.969, 0.535, 10.144], [2.366, 6.455, 7.091], [0.948, 1.643, 5.847], [7.125, 7.32, 10.305], [6.33, 1.08, 9.732], [7.331, 5.355, 6.962], [10.397, 10.439, 12.424], [8.602, 1.874, 5.373], [3.939, 4.023, 10.207], [1.222, 7.476, 7.636], [6.362, 3.542, 5.313], [3.753, 7.246, 6.737], [2.174, 0.802, 6.527], [4.9, 3.923, 11.56], [5.979, 4.816, 6.243], [10.334, 9.829, 8.121], [5.356, 10.391, 7.412], [4.13, 4.898, 8.839], [1.809, 9.721, 6.499], [0.743, 6.05, 12.993], [4.816, 3.402, 14.416], [3.577, 0.885, 5.706], [9.259, 0.93, 10.188], [3.916, 2.041, 14.543], [9.043, 10.452, 11.524], [8.545, 7.534, 8.092], [7.674, 5.538, 21.087], [5.761, 4.02, 18.419], [2.422, 6.657, 21.384], [4.445, 4.395, 15.718], [2.566, 3.834, 17.959], [9.424, 1.406, 21.385], [10.372, 7.609, 16.894], [7.672, 8.064, 20.895], [7.514, 7.236, 16.978], [4.172, 4.074, 22.484], [4.164, 2.817, 20.901], [5.923, 8.03, 22.847], [2.422, 1.408, 21.386], [9.474, 10.107, 15.88], [5.925, 6.656, 21.379], [4.172, 9.323, 22.482], [2.425, 5.223, 22.914], [4.31, 6.077, 17.684], [3.02, 8.88, 17.453], [0.67, 8.064, 20.898], [6.15, 5.694, 16.644], [2.195, 0.386, 17.513], [4.289, 2.716, 18.752], [5.926, 5.222, 22.908], [0.671, 2.814, 20.903], [8.322, 9.6, 17.909], [6.219, 0.36, 17.312], [5.924, 1.406, 21.384], [9.424, 2.778, 22.856], [2.42, 8.03, 22.854], [5.923, 10.47, 22.911], [2.424, 10.472, 22.912], [4.172, 0.291, 21.092], [7.672, 2.814, 20.9], [9.018, 7.658, 14.736], [8.341, 3.742, 14.76], [7.703, 3.155, 18.536], [0.571, 2.948, 18.761], [4.207, 7.742, 18.747], [4.301, 1.192, 17.322], [6.369, 3.087, 14.422], [0.673, 9.319, 22.483], [7.674, 9.318, 22.481], [9.424, 10.469, 22.912], [3.61, 7.15, 13.433], [5.719, 9.195, 18.33], [5.985, 6.818, 19.314], [7.532, 8.034, 18.843], [9.366, 7.151, 19.296], [7.674, 0.289, 21.094], [3.147, 8.296, 15.415], [0.291, 6.512, 15.19], [9.422, 8.027, 22.85], [0.624, 7.933, 18.722], [2.358, 0.05, 15.542], [7.675, 4.072, 22.48], [6.005, 1.547, 19.195], [9.422, 5.221, 22.91], [2.338, 7.003, 19.271], [0.674, 4.071, 22.487], [2.44, 1.556, 19.237], [5.922, 2.782, 22.852], [9.505, 4.072, 18.677], [0.674, 0.288, 21.093], [0.675, 5.536, 21.094], [2.422, 2.781, 22.857], [9.425, 6.655, 21.381], [4.164, 8.066, 20.898], [9.535, 1.528, 19.231], [4.172, 5.54, 21.093], [2.174, 6.279, 16.021], [9.882, 4.882, 15.508], [8.522, 0.415, 14.624], [9.543, 0.513, 17.59], [6.704, 5.844, 14.509], [6.823, 10.416, 15.24], [4.365, 9.816, 14.392], [1.948, 7.428, 12.848], [6.442, 8.091, 13.37], [6.124, 9.841, 13.605], [8.881, 8.469, 16.313], [6.178, 4.925, 11.404], [5.253, 6.89, 13.977], [4.32, 4.252, 13.064], [7.84, 7.021, 13.632], [7.86, 1.55, 17.325], [8.735, 6.381, 12.322], [7.536, 4.264, 16.735], [0.592, 9.863, 18.298], [1.448, 8.16, 14.397], [9.035, 2.005, 14.859], [3.146, 5.073, 16.82]]}, "structure_after_r2SCAN": {"cell_angstrom": [10.5, 10.5, 28.0], "elements": "O O O O Si O O Si Si Si O O Si O O O O Si Si O O O O O Si Si O Si O O O O O Si Si Si O Si Si Si Si O O O O O O Si O O O O O O O O O O Si Si Si O O Si O O Si O O O Si O O O Hf O O Hf O O O Hf O O Hf O Hf Hf O O O O Hf Hf Hf O O O Hf Hf O O O O O O O Hf Hf Hf Hf O O Hf Hf O O O O Hf O O Hf Hf O Hf O Hf O O O Hf O O O O O O Hf O O O O O Al Al O O O Al O Al Al O Al O Al O O O O O O Al", "tags": "01001011111001110110111010011010100000000111001001101010000100000110111021211212122221222112111221122222221111111222111112112112121212122222121111111111111111111111", "positions_angstrom": [[6.782, 2.084, 7.326], [8.821, 9.043, 10.606], [2.41, 1.189, 8.123], [6.141, 0.869, 5.086], [10.033, 4.978, 12.159], [6.708, 7.78, 6.354], [5.233, 2.281, 11.66], [1.476, 10.097, 11.879], [9.663, 5.305, 9.459], [6.68, 5.722, 10.094], [1.824, 8.551, 11.623], [4.824, 8.987, 5.207], [7.979, 6.825, 6.772], [5.616, 10.26, 12.005], [5.234, 6.006, 9.374], [10.417, 4.501, 10.636], [10.348, 5.186, 8.008], [2.596, 0.278, 9.438], [8.584, 7.743, 9.725], [9.706, 1.882, 7.728], [1.48, 0.544, 10.555], [8.082, -0.131, 12.816], [9.886, 6.833, 9.988], [5.014, 4.557, 7.523], [5.307, 0.852, 10.927], [10.426, 5.354, 6.392], [1.465, 5.712, 5.94], [3.434, 0.331, 14.179], [2.352, 9.257, 8.969], [2.702, 5.34, 8.218], [9.511, 3.676, 12.905], [10.083, 3.88, 5.836], [5.012, 7.071, 15.508], [9.359, 0.531, 8.563], [7.016, 2.098, 5.713], [4.957, 0.007, 5.814], [5.346, 5.989, 5.264], [6.513, 0.741, 8.183], [1.21, 9.049, 7.846], [5.143, 7.518, 5.874], [9.977, 2.309, 6.182], [8.028, 4.981, 9.49], [2.54, 0.313, 12.865], [0.73, 1.356, 17.061], [9.336, 6.486, 5.897], [7.905, 10.429, 8.201], [3.991, 0.469, 10.124], [2.366, 6.455, 7.091], [0.948, 1.643, 5.847], [7.172, 7.232, 10.343], [6.337, 1.111, 9.72], [7.331, 5.355, 6.962], [10.451, 10.279, 12.392], [8.602, 1.874, 5.373], [3.942, 3.982, 10.185], [1.222, 7.476, 7.636], [6.362, 3.542, 5.313], [3.753, 7.246, 6.737], [2.174, 0.802, 6.527], [4.905, 3.83, 11.524], [5.979, 4.816, 6.243], [10.334, 9.829, 8.121], [5.356, 10.391, 7.412], [4.13, 4.898, 8.839], [1.809, 9.721, 6.499], [0.85, 5.81, 12.859], [4.922, 3.168, 14.3], [3.577, 0.885, 5.706], [9.279, 0.897, 10.197], [4.024, 1.808, 14.399], [9.106, 10.36, 11.48], [8.545, 7.534, 8.092], [7.843, 5.241, 20.901], [5.926, 3.712, 18.302], [2.591, 6.36, 21.197], [4.579, 4.093, 15.643], [2.694, 3.554, 17.814], [9.593, 1.109, 21.199], [10.506, 7.365, 16.723], [7.841, 7.768, 20.709], [7.668, 6.963, 16.794], [4.341, 3.777, 22.297], [4.333, 2.52, 20.714], [6.091, 7.733, 22.66], [2.591, 1.112, 21.199], [9.625, 9.859, 15.739], [6.093, 6.359, 21.192], [4.34, 9.026, 22.295], [2.594, 4.926, 22.727], [4.45, 5.774, 17.538], [3.105, 8.581, 17.319], [0.838, 7.767, 20.711], [6.288, 5.422, 16.498], [2.324, 0.096, 17.364], [4.448, 2.423, 18.564], [6.094, 4.925, 22.721], [0.839, 2.518, 20.716], [8.448, 9.325, 17.748], [6.373, 0.062, 17.181], [6.092, 1.11, 21.197], [9.592, 2.482, 22.669], [2.589, 7.734, 22.667], [6.091, 10.174, 22.724], [2.592, 10.176, 22.725], [4.341, -0.005, 20.905], [7.841, 2.517, 20.713], [9.142, 7.434, 14.573], [8.454, 3.492, 14.592], [7.867, 2.867, 18.375], [0.737, 2.674, 18.586], [4.36, 7.445, 18.569], [4.455, 0.89, 17.158], [6.475, 2.856, 14.248], [0.841, 9.022, 22.296], [7.842, 9.022, 22.294], [9.592, 10.172, 22.726], [3.701, 6.953, 13.269], [5.862, 8.889, 18.174], [6.154, 6.514, 19.123], [7.696, 7.73, 18.658], [9.542, 6.866, 19.114], [7.842, -0.008, 20.907], [3.256, 8.053, 15.256], [0.411, 6.261, 15.029], [9.591, 7.731, 22.663], [0.801, 7.647, 18.529], [2.501, -0.219, 15.405], [7.843, 3.776, 22.294], [6.152, 1.24, 19.032], [9.59, 4.925, 22.723], [2.499, 6.686, 19.098], [0.842, 3.774, 22.3], [2.603, 1.261, 19.067], [6.09, 2.485, 22.665], [9.667, 3.788, 18.502], [0.842, -0.009, 20.906], [0.844, 5.24, 20.907], [2.59, 2.484, 22.671], [9.594, 6.358, 21.194], [4.333, 7.77, 20.711], [9.695, 1.244, 19.063], [4.341, 5.243, 20.906], [2.278, 6.002, 15.887], [9.963, 4.664, 15.336], [8.636, 0.19, 14.538], [9.696, 0.235, 17.438], [6.793, 5.604, 14.383], [6.958, 10.138, 15.134], [4.513, 9.58, 14.269], [2.029, 7.219, 12.691], [6.544, 7.855, 13.249], [6.265, 9.619, 13.466], [9.017, 8.223, 16.151], [6.188, 4.826, 11.378], [5.34, 6.644, 13.822], [4.374, 4.141, 13.052], [7.933, 6.776, 13.526], [8.011, 1.263, 17.184], [8.801, 6.031, 12.266], [7.665, 3.987, 16.579], [0.714, 9.582, 18.157], [1.558, 7.926, 14.255], [9.148, 1.775, 14.792], [3.267, 4.806, 16.68]]}, "run_times": ["melt and quench of 2 cells with the learned potential PET-MAD, 64 runs (164 atoms): 2,243 to 5,578 s each on 4 vCPUs (AMD EPYC, Intel Xeon).", "r²SCAN relaxation, 128 runs (164 atoms): 92 to 671 s each on 16 vCPUs (AMD EPYC, Intel Xeon).", "HSE06 single point, 4 runs (164 atoms): 344 to 856 s each on 16 vCPUs (AMD EPYC, Intel Xeon)."]}